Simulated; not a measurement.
{"formula": "C15H18ClNO2", "space_group": "P2_1", "property": "relaxed structure and formation energy", "method": {"name": "r²SCAN+rVV10", "program": "dft", "known_error": "On molecular and organic crystals with hydrogen in our tests, none with a Hubbard U, it put 14 formation energies 0.1 eV per atom below their measured enthalpies, and made volumes 5% too small, on average. Its competing phases and elements may have used any of our builds. Put on one zero, their energies agreed within 0.13 meV per atom in nine of ten, but about one magnetic run in fifty ended in another state."}, "notes": ["The hull is built from a list of measured and predicted phases of these elements, in the same method. Most of those were relaxed by a learned potential and then loosely by DFT, which in a few left the potential's cell as it was.", "The formation energy leaves out zero-point energy, which matters with so much hydrogen, and in our tests those of compounds rich in N–H bonds lay 0.06 to 0.19 eV per atom below their measured enthalpies.", "The cohesive energy is relative to free atoms, and not to free molecules.", "An organic compound can lie far above the hull and still keep, since its bonds change only over high barriers.", "The groups are judged by their atoms' distances, and leave out bonds to metals.", "A label such as C1 counts that element's sites, in the structure's order.", "The formation energy is relative to graphite, H₂ molecules, O₂ molecules, N₂ molecules and Cl₂ molecules.", "Our list of phases has no other structure of this formula, so none was compared.", "In a crystal of molecules, the gap in r²SCAN+rVV10 was typically 35 to 45% narrower than by G₀W₀ in our tests."], "values": {"formation_energy_eV_per_atom": -0.2, "energy_above_hull_meV_per_atom": 174, "cohesive_energy_eV_per_atom": 4.78, "band_gap_eV": 3.98, "gap_is_direct": false, "least_direct_gap_eV": 4.01, "density_g_per_cm3": 1.46, "volume_Å3_per_atom": 8.57, "magnetic_order": "none", "covalent_groups_of_non_metals_per_formula_unit": {"C15H18ClNO2": 1}, "dimensions_of_bonding": 0, "is_polar": true, "nearest_neighbours_Å": {"H–N": 1.06, "C–H": 1.08, "C–O": 1.25, "C–C": 1.38, "C–Cl": 1.74}, "neighbours": {"C1": "3 C (1 at 1.39, 1 at 1.40 and 1 at 1.51 Å)", "C2, C5, C7 and C9": "1 H at 1.08 to 1.09 Å and 2 C at 1.38 to 1.40 Å (C–C–C 119 to 122°)", "C3 and C6": "1 H at 1.09 to 1.10 Å and 3 C at 1.51 to 1.55 Å", "C4": "2 O at 1.25 and 1.27 Å (126° apart) and 1 C at 1.54 Å", "C8, C14 and C15": "2 H at 1.09 Å (107 to 108° apart) and 2 C at 1.52 to 1.55 Å (C–C–C 105 to 112°)", "C10 and C12": "1 H at 1.09 Å, 1 N at 1.50 to 1.51 Å and 2 C at 1.52 to 1.54 Å", "C11": "2 C at 1.38 and 1.39 Å (121° apart) and 1 Cl at 1.74 Å", "C13": "3 H at 1.09 Å and 1 N at 1.48 Å", "H1, H2, H3, H4, H6, H7, H8, H9, H10, H11, H12, H13, H14, H15, H16, H17 and H18": "1 C at 1.08 to 1.10 Å", "H5": "1 N at 1.06 Å, facing 1 O at 1.64 Å (N–H···O 148°)", "O1 and O2": "1 C at 1.25 to 1.27 Å", "N": "1 H at 1.06 Å and 3 C (1 at 1.48, 1 at 1.50 and 1 at 1.51 Å)", "Cl": "1 C at 1.74 Å"}, "lowest_mixture_of_other_formulas": [{"formula": "CH4", "space_group": "I-43m", "share_of_atoms": 0.338, "formation_energy_eV_per_atom": -0.258, "structure_is_from": "the Materials Project"}, {"formula": "C", "share_of_atoms": 0.338}, {"formula": "H2O", "space_group": "R-3", "share_of_atoms": 0.162, "formation_energy_eV_per_atom": -1.067, "structure_is_from": "the Materials Project"}, {"formula": "NH4Cl", "space_group": "P-43m", "share_of_atoms": 0.162, "formation_energy_eV_per_atom": -0.706, "structure_is_from": "the Materials Project"}], "energy_above_that_mixture_meV_per_atom": 174}, "structure": {"cell": {"a": 8.203, "b": 6.334, "c": 12.419, "beta": 100.5}, "sites": [["C", "2a", 0.0172, 0, 0.1871], ["C", "2a", 0.0722, 0.1016, 0.1003], ["C", "2a", 0.0793, 0.8012, 0.7031], ["C", "2a", 0.0772, 0.2776, 0.3864], ["C", "2a", 0.0942, 0.8118, 0.226], ["C", "2a", 0.1254, 0.5926, 0.7672], ["C", "2a", 0.1979, 0.0169, 0.0525], ["C", "2a", 0.2074, 0.4352, 0.7002], ["C", "2a", 0.2185, 0.7222, 0.1783], ["C", "2a", 0.2279, 0.8769, 0.6539], ["C", "2a", 0.2687, 0.8262, 0.0919], ["C", "2a", 0.3426, 0.5393, 0.6494], ["C", "2a", 0.3625, 0.7855, 0.4954], ["C", "2a", 0.392, 0.8852, 0.7352], ["C", "2a", 0.4689, 0.6626, 0.7324], ["H", "2a", 0.0151, 0.2487, 0.0684], ["H", "2a", 0.0535, 0.9211, 0.7609], ["H", "2a", 0.0585, 0.7288, 0.2943], ["H", "2a", 0.1179, 0.3657, 0.6339], ["H", "2a", 0.1403, 0.6616, 0.5344], ["H", "2a", 0.1968, 0.0217, 0.6075], ["H", "2a", 0.2185, 0.6372, 0.8385], ["H", "2a", 0.2387, 0.0969, -0.015], ["H", "2a", 0.2633, 0.3069, 0.7536], ["H", "2a", 0.2715, 0.5721, 0.2084], ["H", "2a", 0.3064, 0.9298, 0.4576], ["H", "2a", 0.3618, 0.6626, 0.434], ["H", "2a", 0.3723, 0.9287, 0.8168], ["H", "2a", 0.3969, 0.4256, 0.6004], ["H", "2a", 0.4102, 0.1711, 0.2922], ["H", "2a", 0.4732, 1.0047, 0.7098], ["H", "2a", 0.4886, 0.8154, 0.5386], ["H", "2a", 0.4858, 0.5851, 0.8119], ["O", "2a", 0.0602, 0.1655, 0.4688], ["O", "2a", 0.2078, 0.3655, 0.3727], ["N", "2a", 0.2603, 0.7096, 0.5741], ["Cl", "2a", 0.4242, 0.7145, 0.0317]], "relaxed_in": "r²SCAN+rVV10", "before_relaxation": {"source": "a measured one from the Crystallography Open Database", "space_group": "P2_1", "cell": {"a": 8.219, "b": 6.501, "c": 12.731, "beta": 100.69}, "sites": [["C", "2a", 0.0176, 0, 0.1896], ["C", "2a", 0.071, 0.0972, 0.105], ["C", "2a", 0.0761, 0.7928, 0.7018], ["C", "2a", 0.0803, 0.272, 0.3857], ["C", "2a", 0.0943, 0.8153, 0.2258], ["C", "2a", 0.1233, 0.5922, 0.7641], ["C", "2a", 0.1947, 0.0153, 0.0577], ["C", "2a", 0.2061, 0.4386, 0.6992], ["C", "2a", 0.2159, 0.7314, 0.1784], ["C", "2a", 0.2231, 0.8694, 0.6525], ["C", "2a", 0.265, 0.831, 0.0957], ["C", "2a", 0.3402, 0.5421, 0.6503], ["C", "2a", 0.3556, 0.7781, 0.4972], ["C", "2a", 0.3871, 0.8794, 0.7315], ["C", "2a", 0.463, 0.665, 0.7289], ["H", "2a", 0.0221, 0.2208, 0.0794], ["H", "2a", 0.0536, 0.8971, 0.7528], ["H", "2a", 0.0624, 0.7476, 0.2831], ["H", "2a", 0.1233, 0.3803, 0.6428], ["H", "2a", 0.157, 0.6626, 0.545], ["H", "2a", 0.1976, 0.0013, 0.6159], ["H", "2a", 0.2084, 0.6302, 0.8256], ["H", "2a", 0.2297, 0.0829, 0.0015], ["H", "2a", 0.2545, 0.3273, 0.7454], ["H", "2a", 0.2646, 0.6069, 0.2028], ["H", "2a", 0.3068, 0.9008, 0.4631], ["H", "2a", 0.3583, 0.6735, 0.4443], ["H", "2a", 0.3688, 0.912, 0.8027], ["H", "2a", 0.3969, 0.4423, 0.6121], ["H", "2a", 0.4312, 0.1726, 0.2943], ["H", "2a", 0.4592, 0.983, 0.7099], ["H", "2a", 0.4664, 0.8072, 0.5334], ["H", "2a", 0.4797, 0.6023, 0.7992], ["O", "2a", 0.0644, 0.1654, 0.4656], ["O", "2a", 0.2076, 0.3581, 0.3716], ["N", "2a", 0.2558, 0.7051, 0.5756], ["Cl", "2a", 0.4193, 0.7248, 0.0354]]}}, "measured": ["Measured at an unlisted temperature: a = 8.219 Å, b = 6.501 Å, c = 12.731 Å and β = 100.69° (Chen et al., Acta Crystallographica E, 2008; COD 2219322). The relaxed volume is 5.1% smaller. In the measured cell, the relaxed fractional coordinates put every atom but H within 0.10 Å of its measured place, and every H within 0.25 Å. A measured place of H is often rough, above all where it was found with X-rays, which hardly see H and put it too near the atom that it is bonded to."], "notes_on_the_results": {"notes": ["DFT reaches this structure both by itself and after a learned potential has taken the relaxation's first steps. No distortion of lower symmetry was looked for, except any that an order of spins or orbitals brings, so the crystal may be unstable against one.", "Its volume ends 5% smaller than in the measured structure from which it began. The calculation leaves out thermal and zero-point expansion.", "The strongest bonds, judged by their lengths, form separate C₁₅H₁₈O₂NCl groups, and the shortest contact between those is H–O at 2.09 Å. Between atoms other than H it is C–O at 3.06 Å.", "No moments survive from a start with parallel spins.", "The band gap is indirect, from the zone-boundary point k = (0, 0, 0.5) to the zone-boundary point k = (0.5, 0.5, 0). The least direct gap lies at the zone-boundary point k = (0.5, 0.5, −0.5). Here k is in the reciprocal axes of the conventional cell."]}, "run_times": {"relaxation_and_ground_state": ["The learned potential PET-MAD, first guess at the structure, which DFT may not use (74 atoms): 56 s on 4 vCPUs (AMD EPYC).", "r²SCAN+rVV10 single point, 2 runs (74 atoms, 18 k-points, spin-polarised): 36 to 46 s each on 16 vCPUs (Intel Xeon).", "r²SCAN+rVV10 relaxation, 4 runs (74 atoms): from 38 s (18 k-points, 13 steps) to 61 s (60 k-points, 2 steps) on 16 vCPUs, summing to 3.1 min.", "r²SCAN+rVV10 single point with band energies, 5 runs (74 atoms, 18 k-points): from 22 s (bands at 10 k-points) to 45 s (bands at 36 k-points) on 16 vCPUs (Intel Xeon), summing to 2.7 min.", "Together these used 2.0 vCPU-hours."]}}